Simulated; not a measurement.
{"formula": "Co5NiPt4", "space_group": "Pmmm", "property": "magnetocrystalline anisotropy and orbital moments", "method": {"name": "r²SCAN with spin–orbit coupling, in the projected form, by second variation, summed by tetrahedra", "program": "dft", "known_error": "On 20 ferromagnetic metals in our tests, given their measured structures and orders, it had the measured easy direction for 16 and the anisotropy constant within a factor of two for 10, but another order can reverse its sign. r²SCAN has no unique form for spins that can tilt. On 60 random magnets with small cells, in the DFT code but with smearing, older PAW data and coarser k-meshes, the spin–orbit part in its multicollinear form, which we trust less, differed from the projected form's by a median of 21%, and had the other sign for 6. In the projected form, second variation came within 10% of self-consistent runs for 56 of the 58 of those that had both."}, "notes": ["The anisotropy field is 2K/M, the magnetic hardness is √(K/μ₀M²), and the bound on the energy product is for a coercivity as large as that field.", "With so heavy an element, second variation can be a third off a self-consistent result.", "The anisotropy is for 0 K, and includes the dipolar energy. We haven't tested the orbital moments against measurements.", "An element's sites are numbered as they come in the structure.", "The remaining notes are on the crystal's structure and ground state.", "r²SCAN puts the magnetic metals Cr, Fe and Co too low in energy beside many of their compounds, so one that has been made can seem unstable, most of all where that element is among its competing phases.", "r²SCAN can give a metal moments that are too large, or that the real one lacks, and can choose the wrong order."], "structure": {"cell": {"a": 2.652, "b": 3.683, "c": 13.17}, "sites": [["Co", "1a", 0, 0, 0], ["Co", "2q", 0, 0, 0.2039], ["Co", "2q", 0, 0, 0.4111], ["Ni", "1h", 0.5, 0.5, 0.5], ["Pt", "2t", 0.5, 0.5, 0.1028], ["Pt", "2t", 0.5, 0.5, 0.3085]], "relaxed_in": "r²SCAN", "starting_structure": "a calculated one from the Alexandria database"}, "values": {"anisotropy_constant_MJ_per_m3": 1.32, "anisotropy_energy_meV_per_magnetic_atom": 0.18, "easy_axis": "c", "hard_axis": "a", "direction_is_clear_of_the_k_point_error": true, "anisotropy_field_T": 2.9, "magnetic_hardness_parameter": 1.14, "bound_on_the_energy_product_kJ_per_m3": 255, "spin_magnetisation_T": 1.13, "orbital_moments_μB": {"spins along c": {"Co1": 0.075, "Co2": 0.089, "Co3": 0.086, "Ni": 0.05, "Pt1": 0.088, "Pt2": 0.084}, "spins along b": {"Co1": 0.108, "Co2": 0.1, "Co3": 0.097, "Ni": 0.044, "Pt1": 0.086, "Pt2": 0.085}}}, "ground_state": {"method": "r²SCAN", "program": "dft", "energy_above_hull_meV_per_atom": 29, "magnetic_order": "ferromagnetic"}, "notes_on_the_results": {"notes": ["Spin–orbit coupling is added to the collinear state by second variation. In r²SCAN the spin moments within atomic spheres are Co1 2.16, Co2 2.17, Co3 2.14, Ni 0.87, Pt1 0.40, Pt2 0.39 μB. The magnetic atoms are taken to be those of Co1, Co2, Co3 and Ni.", "The easiest direction is c. Spins along b cost 0.176 meV per magnetic atom more, and along a, the hardest, 0.874. The barrier between the first two is K = 1.32 MJ/m³, to within about 0.17 from the k-points and how they are summed.", "In meV per magnetic atom, the energy along b less that along c is made of +0.130 from spin–orbit coupling in second variation with smearing, +0.033 from removing the smearing and +0.013 from the dipolar fields between the atoms (without a sample's shape). Half the change in each element's spin–orbit energy is Co +0.172, Ni −0.011, Pt −0.074. That splits what two elements cause together equally between them, and would add up to the first part if second order were exact.", "Orbital moments are means over a site's atoms, projected on orthogonalised (Löwdin) atomic orbitals, in second variation, and positive where parallel to the atom's spin.", "The dipolar part is summed over the spin density of the run without spin–orbit coupling. It leaves out each atom's field on itself, taking an atom to be all the points that lie nearest to it.", "In its projected form, r²SCAN sees the spin density only along the direction that is being tested, so a tilt of the spins away from that direction has no exchange field.", "The finest k-mesh has 7,560 points. The directions' energies are summed on it by tetrahedra, which have no smearing but converge more slowly with the k-mesh. The density, the spin and orbital moments and the elements' shares have a Gaussian smearing of 0.1 eV. The PAW data and the cutoff, of 627 eV, are the defaults of the DFT code."]}, "run_times": {"this_property": ["r²SCAN single point (10 atoms, 280 k-points, spin-polarised): 63 s on 4 vCPUs (Intel Xeon).", "NumPy and SciPy, dipolar sum over the spin density: 7 s on 4 vCPUs (Intel Xeon).", "r²SCAN single point with force-theorem magnetic anisotropy, continued from the converged state, 2 runs (10 atoms, 280 k-points, spin-polarised): 6.7 min (2,240-point k-mesh for the non-self-consistent bands) and 14 min (7,560-point k-mesh for the non-self-consistent bands) on 4 vCPUs (Intel Xeon).", "Together these used 87 vCPU-minutes."]}}